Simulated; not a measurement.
{"formula": "Sr3In2Ga3", "space_group": "Cmcm", "property": "plasma frequency and Fermi velocity", "method": {"name": "r²SCAN", "program": "The DFT code and BoltzTraP2 26.3.1", "known_error": "In our tests on 28 metals, its plasma frequencies missed the measured ones by 13% in the median and were mostly too high, most of all in the magnets Fe and FeSn, at 1.7 and 2.6 times the measured."}, "notes": ["BoltzTraP2 interpolated the bands from 238 irreducible k-points. The sums over the Fermi surface are at 300 K, without spin–orbit coupling. The plasma frequency is Drude's, unscreened. All electrons are taken to have one mean free path λ, which isn't calculated. Correlations that make electrons heavier are left out."], "values": {"plasma_frequency_eV": 2.51, "rms_fermi_velocity_1e5_m_per_s": 4.78, "resistivity_times_mean_free_path_1e-16_ohm_m2": 38.5, "lowest_plasma_frequency_eV": 1.81, "highest_plasma_frequency_eV": 3.27, "resistivity_times_mean_free_path_along_best_axis_1e-16_ohm_m2": 22.9, "resistivity_times_mean_free_path_along_worst_axis_1e-16_ohm_m2": 72.0}, "structure": {"cell": {"a": 4.772, "b": 11.601, "c": 15.97}, "sites": [["Sr", "4c", 0, 0.1274, 0.25], ["Sr", "8f", 0, 0.4116, 0.1101], ["In", "8f", 0, 0.2924, 0.5951], ["Ga", "4c", 0, 0.8332, 0.25], ["Ga", "8f", 0, 0.1074, 0.0318]], "relaxed_in": "r²SCAN", "starting_structure": "a calculated one from the Alexandria database"}, "ground_state": {"method": "r²SCAN", "program": "dft", "energy_above_hull_meV_per_atom": 44, "magnetic_order": "none"}, "notes_on_the_results": {"notes": ["The plasma frequency is 3.27 eV along a, 2.23 along c and 1.81 along b, with a root mean square of 2.51. On their own k-mesh, these sums have 0.29 states per eV and atom at the Fermi level.", "The resistivity times λ is 22.9 × 10⁻¹⁶ Ω m² along a, 49.2 along c and 72.0 along b, with a harmonic mean of 38.5."]}, "run_times": {"this_property": ["r²SCAN single point with band energies, 5 runs (16 atoms, 120 k-points): from 16 s (bands at 42 k-points) to 69 s (bands at 320 k-points) on 16 vCPUs, summing to 3.3 min.", "BoltzTraP2, band interpolation and Boltzmann transport, 3 runs (16 atoms): from 2 s (9 bands, 42 irreducible k-points) to 4 s (10 bands, 238 irreducible k-points) on 4 vCPUs (Intel Xeon), summing to 9 s.", "Together these used 53 vCPU-minutes."]}}